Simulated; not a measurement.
{"material": "amorphous Ba₀.₉Al₀.₁O₁.₀₅ on 4H-SiC", "family": "amorphous insulators on GaN and silicon carbide", "design": {"channel": "4H-SiC", "host": "Ba", "guest": "Al", "share": 0.1, "nitrogen": 0}, "what": "one cell of amorphous Ba₀.₉Al₀.₁O₁.₀₅", "formula": "Al4Ba40O46", "method": "Quenched from the melt with the learned potential PET-MAD, which also gave the vibrations, and relaxed with its cell in r²SCAN (our DFT code). The gap with vibrations is from one snapshot, so its difference from the gap at rest is noisy. A gap is at Γ. It passes over one filled level for every 20 anions, and up to as many empty ones that are spread over fewer than ten atoms. Our DFT code is version 0.2.0, and VASP is version 6.6.1, in our patched build r10. PET-MAD gives forces in two ways, as the gradient of its energy and by a quicker direct prediction, which needn't agree with it. This cell was quenched with the gradient, and the glasses in the method's own check against measurements with the direct forces. The optical permittivity is from r²SCAN in VASP.", "check_against_measurements": {"summary": "Barriers for holes were compared with 18 photoemission values from three groups, mostly of simple oxides on GaN. A change of insulator within one group's values was 0.63 eV off, against 1.03 eV for predicting no change, but among the metal oxides alone it was hardly better than predicting no change. Barriers for electrons failed the same check (1.6 eV off, no better than no change), and oxynitrides, the interface's own dipole and the other properties are unchecked.", "properties": {"barrier for holes": {"bar": "missed, with an error in a change of 0.63 eV, where 0.5 was allowed and predicting no change gives 1.03", "least_change_taken_as_resolved": "0.65 eV"}}, "failed": {"barrier for electrons": "an error in a change of 1.63 eV, against a bar of 0.50 and 1.60 for predicting no change"}}, "known_limit": "Against 12 measured cases on GaN and SiC, ten of this method's conduction edges were within about 0.8 eV, as often high as low. MgO's was about 3 eV too low, and that of an oxide of Al and Ti 1.5 eV too high. So a change in the barrier for electrons between insulators was no better than predicting none.", "caveats": ["By our own rule, a cell is partly crystallised if its cations' strongest Bragg peak is over half a perfect crystal's. Glassy ones have 0.15 to 0.4 of it, and some lie between.", "The hybrid's gaps of these glasses can miss those of real films by about 2 eV either way. Silica's is 9.9 eV against a measured 8.9 (Afanas'ev and Stesmans, 2000), and MgO's barriers on GaN are 2.3 eV for holes and 0.1 for electrons, against a measured 1.2 and 2.8 (Supardan and colleagues, 2019)."], "quench_ps": 13.8, "partly_crystallised": false, "density_g_cm3": 4.983, "optical_permittivity_zz": 3.526, "gap_ev": {"r2scan": 2.499, "hse06": 3.377, "dielectric_dependent_pbe0": 4.372, "dielectric_dependent_pbe0_with_vibrations": 4.25}, "cations": {"Al": {"anions_around": 4.0, "median_bond_angstrom": 1.777}, "Ba": {"anions_around": 4.75, "median_bond_angstrom": 2.637}}, "largest_force_left_ev_angstrom": 0.047, "structure_from_learned_potential": {"lattice_angstrom": [[12.793, 0.0, 0.0], [0.0, 12.793, 0.0], [0.0, 0.0, 12.793]], "sites_fractional": [["O", 0.3138, 0.5213, 0.4396], ["O", 0.1708, 0.9615, 0.5897], ["Ba", 0.9006, 0.4067, 0.2485], ["Ba", 0.4942, 0.9511, 0.9292], ["O", 0.0274, 0.808, 0.2358], ["Ba", 0.7723, 0.8224, 0.8822], ["Ba", 0.6002, 0.7861, 0.6462], ["Ba", 0.4172, 0.0496, 0.2556], ["Ba", 0.1155, 0.4796, 0.4642], ["Ba", 0.171, 0.1626, 0.6093], ["O", 0.329, 0.8806, 0.3497], ["Ba", 0.7377, 0.4809, 0.4834], ["O", 0.06, 0.3086, 0.537], ["Ba", 0.7398, 0.967, 0.4479], ["Ba", 0.377, 0.5135, 0.2424], ["Ba", 0.1411, 0.9201, 0.3928], ["O", 0.2309, 0.2277, 0.0676], ["O", 0.8977, 0.668, 0.8935], ["O", 0.4061, 0.8125, 0.6069], ["Ba", 0.9737, 0.9175, 0.6331], ["Ba", 0.9278, 0.1882, 0.4448], ["O", 0.4772, 0.4452, 0.069], ["O", 0.7894, 0.3232, 0.3888], ["O", 0.5372, 0.6396, 0.2226], ["O", 0.8426, 0.4805, 0.6443], ["Ba", 0.4295, 0.3518, 0.4854], ["O", 0.7918, 0.2591, 0.8285], ["O", 0.3587, 0.0486, 0.8251], ["O", 0.8209, 0.775, 0.5999], ["Al", 0.5574, 0.6799, 0.9285], ["O", 0.5276, 0.3277, 0.883], ["O", 0.0992, 0.4218, 0.2749], ["O", 0.8692, 0.577, 0.3241], ["O", 0.8858, 0.5193, 0.0688], ["Ba", 0.3722, 0.2411, 0.7769], ["Ba", 0.0342, 0.8101, 0.9796], ["O", 0.506, 0.8531, 0.166], ["O", 0.0831, 0.6021, 0.9936], ["O", 0.7284, 0.8208, 0.3085], ["Ba", 0.0787, 0.6065, 0.1933], ["Ba", 0.6627, 0.2194, 0.2901], ["O", 0.5799, 0.7739, 0.8358], ["O", 0.7266, 0.3132, 0.1223], ["Ba", 0.4181, 0.2586, 0.0893], ["Ba", 0.6616, 0.4999, 0.106], ["Ba", 0.9125, 0.7352, 0.4172], ["O", 0.5641, 0.0121, 0.3595], ["O", 0.4028, 0.2631, 0.2881], ["Ba", 0.8828, 0.0632, 0.876], ["Al", 0.5345, 0.7283, 0.1191], ["Ba", 0.6484, 0.1997, 0.97], ["O", 0.2648, 0.6395, 0.1518], ["Ba", 0.9587, 0.0218, 0.1845], ["Ba", 0.5347, 0.7969, 0.3554], ["Ba", 0.8249, 0.7234, 0.1643], ["O", 0.5563, 0.5488, 0.8917], ["O", 0.3393, 0.4473, 0.8902], ["Ba", 0.1877, 0.2488, 0.2646], ["O", 0.8027, 0.0821, 0.2907], ["Ba", 0.6867, 0.1235, 0.6873], ["Ba", 0.8897, 0.3138, 0.9973], ["Ba", 0.4258, 0.0055, 0.5334], ["Ba", 0.2699, 0.8903, 0.7479], ["Al", 0.9563, 0.5593, 0.9546], ["Ba", 0.1636, 0.3761, 0.9426], ["Ba", 0.9398, 0.6388, 0.6924], ["O", 0.0762, 0.6861, 0.5273], ["O", 0.6482, 0.7064, 0.0366], ["Ba", 0.952, 0.3294, 0.7103], ["Ba", 0.2794, 0.7104, 0.4994], ["O", 0.4496, 0.7142, 0.0093], ["Ba", 0.2945, 0.8239, 0.1479], ["O", 0.8659, 0.0885, 0.6111], ["O", 0.8447, 0.8969, 0.0511], ["O", 0.5277, 0.0868, 0.089], ["O", 0.6782, 0.0245, 0.8689], ["Al", 0.47, 0.4449, 0.9308], ["Ba", 0.1711, 0.0892, 0.9441], ["O", 0.362, 0.1987, 0.585], ["O", 0.5937, 0.3908, 0.5894], ["O", 0.2277, 0.8483, 0.9552], ["Ba", 0.2758, 0.6376, 0.9489], ["O", 0.9877, 0.9097, 0.8183], ["O", 0.0829, 0.0952, 0.3364], ["Ba", 0.6741, 0.4265, 0.7592], ["Ba", 0.6823, 0.9656, 0.1623], ["O", 0.9781, 0.4488, 0.8735], ["O", 0.6049, 0.9708, 0.5977], ["O", 0.9837, 0.1378, 0.0208], ["O", 0.1586, 0.2339, 0.805]]}, "structure_after_r2scan": {"lattice_angstrom": [[12.901, 0.157, 0.25], [0.157, 12.796, 0.014], [0.25, 0.014, 12.8]], "sites_fractional": [["O", 0.3103, 0.5243, 0.4404], ["O", 0.1692, 0.9534, 0.5813], ["Ba", 0.905, 0.4137, 0.2419], ["Ba", 0.4937, 0.953, 0.9275], ["O", 0.0115, 0.8089, 0.2483], ["Ba", 0.7655, 0.8183, 0.884], ["Ba", 0.5997, 0.7831, 0.6456], ["Ba", 0.4174, 0.055, 0.2616], ["Ba", 0.1151, 0.4787, 0.4658], ["Ba", 0.1663, 0.1567, 0.6153], ["O", 0.3303, 0.8823, 0.3484], ["Ba", 0.7355, 0.4792, 0.4785], ["O", 0.0608, 0.3019, 0.5346], ["Ba", 0.7346, 0.9683, 0.4475], ["Ba", 0.3774, 0.5163, 0.2434], ["Ba", 0.1407, 0.9207, 0.3891], ["O", 0.2258, 0.2351, 0.0673], ["O", 0.9122, 0.68, 0.891], ["O", 0.4045, 0.8085, 0.6083], ["Ba", 0.9796, 0.9095, 0.6415], ["Ba", 0.9294, 0.1873, 0.4421], ["O", 0.4774, 0.4427, 0.0672], ["O", 0.7947, 0.3253, 0.3801], ["O", 0.5409, 0.6371, 0.2214], ["O", 0.8346, 0.4704, 0.6404], ["Ba", 0.423, 0.3486, 0.4821], ["O", 0.7965, 0.2532, 0.8288], ["O", 0.3561, 0.05, 0.8252], ["O", 0.8211, 0.7732, 0.6193], ["Al", 0.5571, 0.6769, 0.9269], ["O", 0.528, 0.3232, 0.8805], ["O", 0.0987, 0.4293, 0.2756], ["O", 0.8683, 0.5808, 0.3255], ["O", 0.8846, 0.5266, 0.0653], ["Ba", 0.371, 0.2422, 0.7751], ["Ba", 0.0377, 0.8143, 0.9765], ["O", 0.5125, 0.8523, 0.1649], ["O", 0.0866, 0.6012, 0.9951], ["O", 0.7243, 0.819, 0.3162], ["Ba", 0.0809, 0.6148, 0.1965], ["Ba", 0.6681, 0.2242, 0.2885], ["O", 0.5783, 0.7727, 0.8354], ["O", 0.7301, 0.3123, 0.1169], ["Ba", 0.4123, 0.2593, 0.0872], ["Ba", 0.6609, 0.4979, 0.0978], ["Ba", 0.9094, 0.7352, 0.4248], ["O", 0.5605, 0.0133, 0.3615], ["O", 0.3941, 0.2687, 0.2866], ["Ba", 0.8859, 0.0556, 0.8854], ["Al", 0.5388, 0.7266, 0.1186], ["Ba", 0.6499, 0.1978, 0.9702], ["O", 0.2651, 0.6469, 0.1562], ["Ba", 0.9564, 0.0174, 0.1854], ["Ba", 0.5289, 0.7975, 0.3567], ["Ba", 0.824, 0.7225, 0.1706], ["O", 0.5567, 0.546, 0.8888], ["O", 0.3424, 0.447, 0.891], ["Ba", 0.1846, 0.2526, 0.2663], ["O", 0.7998, 0.081, 0.2906], ["Ba", 0.6941, 0.1133, 0.6915], ["Ba", 0.8906, 0.3181, 0.9912], ["Ba", 0.4231, 0.0026, 0.5402], ["Ba", 0.2606, 0.8956, 0.7564], ["Al", 0.9612, 0.5665, 0.9532], ["Ba", 0.163, 0.3835, 0.9411], ["Ba", 0.9341, 0.6262, 0.6928], ["O", 0.0704, 0.6807, 0.5329], ["O", 0.6498, 0.7021, 0.03], ["Ba", 0.9537, 0.3291, 0.712], ["Ba", 0.2747, 0.7146, 0.5059], ["O", 0.4522, 0.7129, 0.0143], ["Ba", 0.3056, 0.829, 0.1456], ["O", 0.867, 0.0724, 0.5985], ["O", 0.8474, 0.9001, 0.0457], ["O", 0.526, 0.0872, 0.0891], ["O", 0.6807, 0.0186, 0.8703], ["Al", 0.4712, 0.4425, 0.9296], ["Ba", 0.1681, 0.094, 0.9436], ["O", 0.3536, 0.1968, 0.5841], ["O", 0.5903, 0.3827, 0.578], ["O", 0.2335, 0.8451, 0.9593], ["Ba", 0.2812, 0.6379, 0.9535], ["O", 0.0352, 0.9372, 0.8212], ["O", 0.0809, 0.093, 0.3266], ["Ba", 0.6658, 0.4166, 0.7481], ["Ba", 0.6794, 0.9662, 0.1641], ["O", 0.9796, 0.4591, 0.866], ["O", 0.6011, 0.9701, 0.6034], ["O", 0.9781, 0.1398, 0.0214], ["O", 0.1597, 0.2396, 0.805]]}, "run_times": ["r²SCAN and HSE06 on the channel's crystal in our DFT code (8 atoms): 8 s on 16 vCPUs (Intel Xeon).", "melt and quench of the insulator on the channel with PET-MAD, 10 runs (264 atoms): 1,151 to 4,107 s each on 16 vCPUs (AMD EPYC).", "r²SCAN relaxation of the stack in our DFT code, 10 runs (360 atoms): 385 to 1,014 s each on 16 vCPUs (AMD EPYC, Intel Xeon).", "melt, quench and vibrations of the glass with PET-MAD, on its energy's gradient, 6 runs (90 atoms): 2,786 to 3,396 s each on 4 vCPUs (AMD EPYC).", "r²SCAN relaxation of the glass in our DFT code, 6 runs (90 atoms): 159 to 559 s each on 16 vCPUs (AMD EPYC).", "levels of the glass in our DFT code, once with HSE06 and twice with dielectric-dependent PBE0, 6 runs (90 atoms): 265 to 442 s each on 16 vCPUs (AMD EPYC)."]}